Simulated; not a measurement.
{"formula": "Pd4Au3Sn", "space_group": "I4/mmm", "property": "orbital make-up of the electronic states", "method": {"name": "r²SCAN, with Löwdin's projections of the states", "program": "our DFT code", "known_error": "In our tests on 61 crystals, our DFT code and VASP agreed within 0.05 eV on a centre and 1 point on a share nine times in ten, but another choice of orbitals often changes a share by 10 to 60% of itself, and typically moves a centre by 0.1 eV, or by 0.3 for an early metal's d and 0.7 for a metal's p."}, "notes": ["Our DFT code projects the states on free atoms' orbitals, made orthogonal by Löwdin's method, and our own script averages over energy, so counts and shares are approximate.", "A shell's centre is the mean energy of the middle 80% of its filled states, over all its element's atoms, and its marks are the means around their 10% and 90% points. Its count includes its share of the bonds, so a formally empty shell has one too.", "Energies are from the Fermi level, and states are counted down to −12 eV, or −17 for Sn 5s and Sn 5p. A shell may have gaps between its marks, so its centre is a mean and needn't be a level. Weight in a distant band can pull a mark far out, and the centre too.", "Densities of states are of both spins, and are converged to about 5%, except beside narrow peaks and in dips. Those at the Fermi level are averaged over about 0.1 eV, so beside a steep edge they take in its tail.", "The rest of the states lies in shells that aren't named, such as most elements' outer s, or in no orbital, as between the atoms. Most metals' empty p shells aren't projected on, so their neighbours' counts and shares take in part of that weight.", "These states are calculated without spin–orbit coupling, which would split Au 5d and Sn 5p."], "structure": {"cell": {"a": 4.221, "c": 14.779}, "sites": [["Pd", "8g", 0, 0.5, 0.123], ["Au", "2a", 0, 0, 0], ["Au", "4e", 0, 0, 0.2486], ["Sn", "2b", 0, 0, 0.5]], "relaxed_in": "r²SCAN", "starting_structure": "a calculated one from the Alexandria database"}, "values": {"filled_shells": {"Pd 4d": {"electrons_per_atom": 9.4, "centre_eV": -2.71, "lower_mark_eV": -5.2, "upper_mark_eV": -1.2}, "Au 5d": {"electrons_per_atom": 9.7, "centre_eV": -4.25, "lower_mark_eV": -5.8, "upper_mark_eV": -1.7}, "Sn 5s": {"electrons_per_atom": 1.4, "centre_eV": -8.17, "lower_mark_eV": -10.0, "upper_mark_eV": -2.0}, "Sn 5p": {"electrons_per_atom": 2.5, "centre_eV": -4.48, "lower_mark_eV": -6.8, "upper_mark_eV": -1.1}}, "states_at_the_fermi_level_per_eV_per_atom": 0.37, "mean_states_per_eV_per_atom_in_ranges_from_the_fermi_level": {"−1.5 to 0 eV": 0.84, "−0.3 to 0 eV": 0.3, "0 to 0.3 eV": 0.35, "0 to 1.5 eV": 0.33}, "shares_at_the_fermi_level_percent": {"Pd 4d": 39, "Sn 5p": 18, "Au 5d": 14, "Sn 5s": 2, "the rest": 27}, "states_at_the_fermi_level_per_eV_per_atom_of_its_element": {"Pd 4d": 0.29, "Au 5d": 0.13, "Sn 5s": 0.055, "Sn 5p": 0.53}}, "ground_state": {"method": "r²SCAN", "program": "our DFT code", "energy_above_hull_meV_per_atom": 14, "magnetic_order": "none"}, "notes_on_the_results": {"notes": ["Within 1.5 eV of the Fermi level the density of states, per eV and atom and averaged over about 0.1 eV, is highest (1.72) at −1.20 eV. Within 1.5 eV of the Fermi level it is lowest (0.17) at −0.35 eV."]}, "run_times": {"this_property": ["Our DFT code, r²SCAN single point with density of states (8 atoms, 9×9×9 k-mesh, 16×16×16 k-mesh for the density of states): 22 s on 16 vCPUs (AMD EPYC)."]}}